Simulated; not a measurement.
{"formula": "Fe2RhPt", "space_group": "P4/mmm", "property": "orbital make-up of the electronic states", "method": {"name": "r²SCAN, with Löwdin's projections of the states", "program": "our DFT code", "known_error": "In our tests on 61 crystals, our DFT code and VASP agreed within 0.05 eV on a centre and 1 point on a share nine times in ten, but another choice of orbitals often changes a share by 10 to 60% of itself, and typically moves a centre by 0.1 eV, or by 0.3 for an early metal's d and 0.7 for a metal's p."}, "notes": ["Our DFT code projects the states on free atoms' orbitals, made orthogonal by Löwdin's method, and our own script averages over energy, so counts and shares are approximate.", "A shell's centre is the mean energy of the middle 80% of its filled states, over all its element's atoms, and its marks are the means around their 10% and 90% points. Its count includes its share of the bonds, so a formally empty shell has one too.", "Energies are from the Fermi level, and states are counted down to −12 eV. A shell may have gaps between its marks, so its centre is a mean and needn't be a level. Weight in a distant band can pull a mark far out, and the centre too.", "Densities of states are of both spins, and are converged to about 5%, except beside narrow peaks and in dips. Those at the Fermi level are averaged over about 0.1 eV, so beside a steep edge they take in its tail.", "The rest of the states lies in shells that aren't named, such as most elements' outer s, or in no orbital, as between the atoms. Most metals' empty p shells aren't projected on, so their neighbours' counts and shares take in part of that weight.", "These states are calculated without spin–orbit coupling, which would split Pt 5d.", "The remaining notes are on the crystal's structure and ground state.", "r²SCAN puts the magnetic metals Cr, Fe and Co too low in energy beside many of their compounds, so one that has been made can seem unstable, most of all where that element is among its competing phases.", "r²SCAN can give a metal moments that are too large, or that the real one lacks, and can choose the wrong order."], "values": {"filled_shells": {"Fe 3d": {"electrons_per_atom": 6.4, "centre_eV": -3.8, "lower_mark_eV": -5.7, "upper_mark_eV": -1.2}, "Rh 4d": {"electrons_per_atom": 8.4, "centre_eV": -2.9, "lower_mark_eV": -5.6, "upper_mark_eV": -1.1}, "Pt 5d": {"electrons_per_atom": 9.0, "centre_eV": -4.13, "lower_mark_eV": -6.0, "upper_mark_eV": -1.7}}, "states_at_the_fermi_level_per_eV_per_atom": 0.5, "mean_states_per_eV_per_atom_in_ranges_from_the_fermi_level": {"−1.5 to 0 eV": 0.8, "−0.3 to 0 eV": 0.49, "0 to 0.3 eV": 0.49, "0 to 1.5 eV": 1.26}, "shares_at_the_fermi_level_percent": {"Fe 3d": 55, "Rh 4d": 19, "Pt 5d": 11, "the rest": 15}, "states_at_the_fermi_level_per_eV_per_atom_of_its_element": {"Fe 3d": 0.56, "Rh 4d": 0.38, "Pt 5d": 0.22}}, "structure": {"cell": {"a": 3.95, "c": 3.47}, "sites": [["Fe", "2e", 0, 0.5, 0.5], ["Rh", "1a", 0, 0, 0], ["Pt", "1c", 0.5, 0.5, 0]], "relaxed_in": "r²SCAN", "starting_structure": "a calculated one from the Alexandria database"}, "ground_state": {"method": "r²SCAN", "program": "our DFT code", "energy_above_hull_meV_per_atom": 13, "magnetic_order": "antiferromagnetic"}, "notes_on_the_results": {"notes": ["Within 1.5 eV of the Fermi level the density of states, per eV and atom and averaged over about 0.1 eV, is highest (2.35) at +1.20 eV. It stays above half of that from +0.58 to +1.38 eV. Within 1.5 eV of the Fermi level it is lowest (0.42) at +0.35 eV."]}, "run_times": {"this_property": ["Our DFT code, r²SCAN single point with density of states (8 atoms, 405 k-points, 2,890-point k-mesh for the density of states, spin-polarised): 20 s on 16 vCPUs (AMD EPYC)."]}}